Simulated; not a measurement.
{"property": "adsorption energy beyond DFT", "adsorbate": "HCl", "adsorbate_name": "hydrogen chloride", "adsorbate_formula": "HCl", "surface": "a free monolayer of WS₂", "series": ["Adsorption of the hydrides of Si, P, S and Cl on a free monolayer of WS₂, changing the element", "Adsorption of the hydrogen halides on a free monolayer of WS₂, changing the halogen", "Adsorption of chlorinating gases on a free monolayer of WS₂, changing the gas", "Adsorption of HCl on layered materials, changing the material"], "definition": "The energy of the slab with one adsorbate, less those of the relaxed clean slab and the free adsorbate, so that a negative one means binding. It has no zero-point, thermal or spin–orbit term.", "slab": "The sheet has the bulk crystal's lattice, and one atom is held so that it can't drift. Its cell has 32 S and 16 W, and one adsorbate on one side, which is 0.72 per nm².", "structures": "A value beyond DFT is from single points on r²SCAN+rVV10's lattice and structures, and not at its own minimum. The structure with the adsorbate is the lowest found in which it stays whole, from poses that learned potentials proposed. No atom of it is within bonding distance of the surface. It donates 1 hydrogen bond.", "methods": {"RPA": "Exact exchange and the RPA's correlation on PBEsol's orbitals, with PAW, cutoffs of 570 eV for the orbitals and 200 eV for the response, and the DFT code's own corrections for that cutoff and for the mesh. It takes the whole slab, without spin, in a cell 18 Å high, with the k-point (0.5, 0.5), and the free adsorbate in a box. rSE adds renormalised single excitations.", "the functionals": "Plane-wave PAW DFT, with a dipole correction and Gaussian smearing of 0.01 eV, extrapolated to none. r²SCAN+rVV10 relaxed the slabs at a cutoff of 570 eV with a shifted 2×2 mesh. rev-vdW-DF2, RPBE-D3, HSE06-D3 and ωB97M-V are self-consistent single points on those structures, at 510 eV (570 for ωB97M-V). D3 is the dftd3 library's, with zero damping for RPBE and Becke–Johnson damping for HSE06. The free adsorbate is in a box, at Γ. The DFT code's cutoffs are the middle of a smooth edge, and its single points have its search for lower electronic states. The slab's runs have no spin, and that with the adsorbate was tested for a magnetic state."}, "known_errors": {"beyond DFT": "This sort of face and adsorbate is unchecked against measurements. In 76 adsorptions on covalent faces, mostly weak ones (with a median of 0.4 eV), correcting a cluster to CCSD(T) moved RPA+rSE by 0.03 eV (6%) on average, and the RPA alone lay 0.09 eV (17%) from the result. In tests of convergence alone, a finer mesh or a higher response cutoff moved the RPA by 0.01 eV (1%) on average.", "the functionals": "Against 9 measured energies of hydrocarbons, N₂ and CO on graphite or graphene, r²SCAN+rVV10 passed our check. It missed them by 0.01 eV on average (3% of their mean), and changes between like cases by 0.02 eV (7%). The other methods' errors in the energies were 6% in rev-vdW-DF2 and 6% in RPBE-D3. None of those adsorbates had Cl, so this case counts as unchecked. In 76 adsorptions of molecules on silicon and, less often, its oxide and nitride, mostly weak ones, the mean differences from our values corrected to CCSD(T) were 8% (0.05 eV) for r²SCAN+rVV10, 10% for rev-vdW-DF2, 12% for ωB97M-V, 15% for RPBE-D3 and 17% for HSE06-D3. In 70 random cases, two searches that were at least as thorough as this one differed by over 0.05 eV in five (by up to 1.2 eV, or about 50%), and in a sixth only one of them found a minimum with the molecule whole. So a lower structure is missed in a few per cent or more. In 25 cases, 1.3 to 2 times the area moved the energy by 0.02 eV on average (1%), and 0.19 at most. In 27 cases on nine crystalline faces, a slab half as thick again moved it by 0.01 eV on average (1%) and 0.08 at most, but on rutile TiO₂(110) the thickness moved it by up to 0.3 eV (12%)."}, "adsorption_energy_eV": {"RPA+rSE": -0.14, "RPA": -0.1, "r²SCAN+rVV10": -0.16, "rev-vdW-DF2": -0.16, "RPBE-D3": -0.19, "HSE06-D3": -0.24, "ωB97M-V": -0.16}, "agreement": "All the methods agree on the sign.", "parts_of_RPA+rSE_eV": {"without_correlation": 0.19, "RPA_correlation": -0.29, "single_excitations": -0.04}, "structure": {"about": "In Å, from the slab's nearest atom, with z along the outward normal.", "cell_ang": [[12.682, 0.0, 0.0], [-6.341, 10.983, 0.0], [0.0, 0.0, 20.0]], "adsorbate": ["Cl 0.06 -1.64 3.35", "H 0.04 -0.88 2.31"], "nearest_atoms_of_the_slab": ["S 0.00 0.00 0.00", "S 1.59 -2.75 0.01", "S -1.59 -2.75 0.01", "S 3.17 0.00 0.01", "W 0.00 -1.84 -1.55", "S -3.17 0.00 0.01", "W 1.59 0.92 -1.55", "S 1.59 2.74 0.01", "W -1.59 0.92 -1.55", "S -1.59 2.74 0.01"]}, "run_times": ["the RPA on PBEsol's orbitals, in the DFT code, 3 runs (2 to 50 atoms): 21 to 41 s each on one H200."]}